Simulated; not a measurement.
{"formula": "CrB", "space_group": "Cmcm", "property": "surface energy and work function", "of": {"face": "(1 1 1)", "termination": "B, with Cr at 0.16 Å beneath it as cut"}, "method": {"name": "r²SCAN on a slab", "program": "dft", "known_error": "In our r²SCAN tests on four faces of Fe and Ni, work functions were 0.25 to 1.0 eV too low, and Fe's mean surface energy matched measurement; other magnets' are untested."}, "notes": ["The surface stress is rough: in our test on one face of a metal, it went from 0.8 to 1.9 N/m with the mesh and the thickness.", "The moments are sizes, for each element's outermost atoms, however deep those lie. Each is within a sphere whose radius is about 0.4 of its atom's shortest bond, so a change in that bond at the face changes the value by that alone.", "The cut breaks 42.1 Cr–Cr (2.62 to 2.91 Å), 36.1 Cr–B (2.15 to 2.19 Å) and 6.0 B–B (1.77 Å) bonds per nm², for the two new faces together.", "The slab is bare and stoichiometric. A learned potential (PET-OMat) chose its cut and starting positions, from which r²SCAN relaxed it. A reconstruction may have been missed, and no other thickness was tried.", "The remaining notes are on the crystal's structure and ground state.", "A real form can lie above another if it is made at high pressure or temperature. DFT can also misrank two forms, as r²SCAN puts rutile above anatase, and hcp Co above bcc.", "r²SCAN puts the magnetic metals Cr, Fe and Co too low in energy beside many of their compounds, so one that has been made can seem unstable, most of all where that element is among its competing phases."], "caution": "Some of these results are doubtful; see the notes after them.", "values": {"surface_energy_J_per_m2": 2.84, "work_function_eV": 5.04, "tensile_surface_stress_averaged_over_directions_N_per_m": 2.9, "outer_atoms_move_out_from_slab_middle_A": {"B": -0.02}, "moment_within_spheres_of_topmost_atoms_μB": {"Cr": 1.45}, "their_moment_within_spheres_in_the_crystal_μB": {"Cr": 0.59}}, "measured": ["Measured on CrB (Cmcm): work function 3 eV (thermionic emission).", "Measured on CrB (Cmcm): work function 3.02 eV (extrapolated to 0 K from linear high-temperature dependence).", "Measured on CrB (Cmcm): work function 3.03 eV (298 K)."], "structure": {"cell": {"a": 2.905, "b": 7.815, "c": 2.912}, "sites": [["Cr", "4c", 0, 0.1453, 0.25], ["B", "4c", 0, 0.4351, 0.25]], "relaxed_in": "r²SCAN", "starting_structure": "a measured one from the Crystallography Open Database", "slab": {"atoms": 48, "thickness_A": 11.9, "surface_cell": {"a": 4.17, "b": 8.23, "gamma": 75.7}}}, "ground_state": {"method": "r²SCAN", "program": "dft", "energy_above_hull_meV_per_atom": 7, "magnetic_order": "antiferromagnetic"}, "notes_on_the_results": {"notes": ["The slab was started in the crystal's magnetic order, and no other was tried, but the spins of some Cr atoms near a face turned over.", "The remaining notes are on the crystal's structure and ground state.", "The crystal lies 7 meV per atom above another structure of this formula, one from the Materials Project in space group I4_1/amd.", "DFT often gives a metal weak moments that the real one lacks, so this one's may not be real."]}, "run_times": {"this_property": ["The learned potential PET-OMat, screening and relaxations of candidate slabs, 3 runs (at most 96 atoms): from 28 s (1 face) to 1.8 min (12 faces) on 16 vCPUs, summing to 2.9 min.", "r²SCAN relaxation in a fixed cell, 3 runs (spin-polarised, cell with vacuum): from 88 s (16 atoms, 169 k-points, 5 steps) to 17 min (48 atoms, 45 k-points, 4 steps) on 16 vCPUs (AMD EPYC), summing to 22 min.", "r²SCAN relaxation in a fixed cell (48 atoms, 45 k-points, spin-polarised, cell with vacuum, 4 steps): 27 min on 32 vCPUs (AMD EPYC).", "r²SCAN relaxation in a fixed cell, with its SCF unconverged (48 atoms, 45 k-points, spin-polarised, cell with vacuum): 6.6 min on 16 vCPUs (AMD EPYC).", "r²SCAN single point, 6 runs (spin-polarised): from 51 s (16 atoms, 361 k-points, cell with vacuum) to 8.3 min (48 atoms, 91 k-points, cell with vacuum) on 16 vCPUs, summing to 17 min.", "Together these used 27 vCPU-hours.", "These runs were for 3 cuts of its faces together."]}}